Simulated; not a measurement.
{"fragment": "O2", "formula": "O2", "face": "Rh(100)", "about": "Part of a network of reactions for the thermal atomic layer deposition of Rh on itself. The slab was cut from the crystal at rev-vdW-DF2's lattice (a = 3.811 Å), and is 7.6 Å thick, with its lowest 60% of atoms held. In rev-vdW-DF2 its surface energy is 14% above that of the lowest face that was tried, (111). In rev-vdW-DF2's tests of this slab with Cl, CO and an adatom, a finer k-mesh than the energies' moved an energy of adsorption by up to 0.01 eV (0.6%), a wider cell (where the site was the same) by 0.007 eV (0.4%), and more held layers by 0.02 eV (1.1%), where the percentages are of those energies' mean size.", "method": "Plane-wave PAW DFT. rev-vdW-DF2 made the structures and vibrations, from starts that learned potentials proposed, and r²SCAN+rVV10, optB88-vdW and RPBE are single points on those structures. optB88-vdW is close kin to rev-vdW-DF2, so their agreement shows little, and RPBE has no dispersion, so it binds large fragments too weakly. A star marks what is adsorbed. Each fragment is alone in its cell on a clean face, where a film that grows is crowded and rough. Energies are electronic, with no zero-point energy unless they say so. The slab is Rh80, with its lowest 48 atoms held, in a cell of 1.16 nm² by 25 Å, with a dipole correction. Its k-mesh is 2×2 shifted for structures and 3×3 for energies, which are extrapolated from a Gaussian smearing of 0.2 eV. Each energy had a search for lower electronic states. rev-vdW-DF2's also tested for a magnet, and the other methods have spin only where it found one. Free molecules and solids were relaxed in rev-vdW-DF2 too, in cells and meshes of their own, and each method has one cutoff for them and the slab. Atoms count as bonded within 1.22 times the sum of their covalent radii plus 0.1 Å, and hollows of different stacking aren't told apart. Wavenumbers are with the slab held still, so by the reduced mass the stretch of a bond to one of its atoms is too low, by up to about half where that atom is much the lighter.", "search": "The learned potential PET-MAD relaxed 40 starts, which were made by bringing the free molecule down onto the face, and as that could put its centre on the slab, 24 more that were docked. It then tried 16 changes to the lowest. Another learned potential relaxed 48 more starts. DFT relaxed 2 of the proposed structures.", "known_errors": ["Against 9 binding energies of H, O and small molecules on Ru, Rh and Ir, derived from measurements, the mean absolute error was 0.33 eV (29% of the mean size) in rev-vdW-DF2, 0.49 (43%) in r²SCAN+rVV10, 0.33 (29%) in optB88-vdW and 0.29 (25%) in RPBE. In rev-vdW-DF2, all of them were too strong. RPBE's error is mostly that of NH₃ and two alkanes, which it binds too weakly or not at all. In rev-vdW-DF2, 7 differences between them of over 0.2 eV (0.61 on average) were 25% off, and 100% had the right sign. So rev-vdW-DF2 missed our pass mark (0.2 eV and 25%, with differences under 50% off and 85% right in sign). Trends between faces are barely tested. No measured case had a halogen, a precursor or a large ligand, or was on Mo or a compound.", "A random 75 early fragments were searched again, about three times as hard and from another seed. In rev-vdW-DF2 that found a state over 0.1 eV lower (3% of a mean formation energy) in 6 of them, by at most 0.8 eV. The larger ones among them had had about 50 to 65 starts on PET-MAD, where later ones have 112."], "first_starts_that_became_something_else_on_PET-MAD": {"2 O*": 33}, "adsorption_energy_eV": {"reaction": "O2(g) → O2*", "unpaired_electrons_in_the_gas": 2, "rev-vdW-DF2": -1.94, "r²SCAN+rVV10": -1.91, "optB88-vdW": -1.97, "RPBE": -1.27, "range": "0.70 eV, 39% of their mean size (0.06 eV without RPBE)", "signs": "agree"}, "formation_energy_eV": {"reaction": "2 H2O(g) → O2* + 2 H2(g)", "rev-vdW-DF2": 2.91, "r²SCAN+rVV10": 3.06, "optB88-vdW": 2.8, "RPBE": 3.45, "range": "0.65 eV, 21% of their mean size (0.26 eV without RPBE)", "signs": "agree"}, "desorption": {"about": "Whole, by detailed balance with an ideal gas, assuming that every collision sticks with no barrier, on 15 sites a nm². It may react sooner. The adsorbate's atoms vibrate harmonically on a rigid slab, with imaginary modes and those under 50 cm⁻¹ raised to that, which understates the entropy of what is loosely bound.", "°C": [200, 300, 400], "rev-vdW-DF2_zero_point_change_on_adsorbing_eV": 0.05, "free_energy_of_adsorption_at_10_Pa_eV": {"rev-vdW-DF2": [-0.73, -0.49, -0.25], "r²SCAN+rVV10": [-0.7, -0.46, -0.22], "optB88-vdW": [-0.76, -0.52, -0.28], "RPBE": [-0.07, 0.18, 0.42]}, "log10_rate_constant_per_s": {"rev-vdW-DF2": [-3.6, -0.2, 2.2], "r²SCAN+rVV10": [-3.3, 0.1, 2.4], "optB88-vdW": [-4.0, -0.4, 2.0], "RPBE": [3.4, 5.7, 7.2], "range": [7.4, 6.1, 5.2], "range_without_RPBE": [0.7, 0.5, 0.4]}}, "in_rev-vdW-DF2": {"bonded": "O to 1 Rh (×2)", "bonds_to_the_slab_Å": {"O1–Rh(s)": [1.94], "O2–Rh(s)": [1.94]}, "own_bonds_Å": {"O1–O2": 1.37}, "bader_charge_e": -0.63, "bader_charges_e": {"O1": -0.31, "O2": -0.31}, "work_function_eV": {"clean": 5.37, "with_it": 5.59}, "d_band_centre_of_the_bonded_atoms_when_clean_eV": -1.69, "largest_move_of_a_slab_atom_Å": 0.12, "wavenumbers_cm-1": "70 222 247 443 509 812", "structure_Å": "O1 0.00 0.00 1.92; O2 0.00 -1.37 1.92; Rh(s) 0.00 0.69 0.11; Rh(s) 0.00 -2.06 0.11"}, "run_times": ["a search for a fragment's poses with the learned potential PET-MAD (82 atoms): 378 s on 16 vCPUs (Intel Xeon).", "relaxations with a learned potential, and not DFT (82 atoms): 5 s on one shared H100.", "rev-vdW-DF2 relaxation of a slab, 3 runs (80 to 82 atoms): 67 to 1,052 s each on 16 vCPUs (Intel Xeon).", "rev-vdW-DF2 single point on a slab, with a search for lower electronic states, 3 runs (80 to 82 atoms): 36 to 557 s each on 16 vCPUs (AMD EPYC).", "r²SCAN+rVV10 single point on a slab, with a search for lower electronic states, 2 runs (80 to 82 atoms): 157 to 212 s each on 16 vCPUs (AMD EPYC).", "optB88-vdW single point on a slab, with a search for lower electronic states, 2 runs (80 to 82 atoms): 48 to 129 s each on 16 vCPUs (AMD EPYC, Intel Xeon).", "RPBE single point on a slab, with a search for lower electronic states, 2 runs (80 to 82 atoms): 131 to 153 s each on 16 vCPUs (Intel Xeon).", "rev-vdW-DF2 force constants of an adsorbate by finite differences in the DFT code (82 atoms): 226 s on 16 vCPUs (AMD EPYC)."]}